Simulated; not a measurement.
{"formula": "C7H7N3O6", "space_group": "P-1", "property": "Bader charges", "method": {"name": "r²SCAN+rVV10, with Bader's analysis of the density", "program": "our DFT code", "known_error": "In our tests on over 100 crystals, our DFT code's and VASP's mean charges of an element differed by 0.01 e in the median, and by about 0.3 e at most, in perchlorates, where our DFT code's match a calculation with all the electrons."}, "notes": ["Sites are numbered by element in the order of the structure's list, and are given only where an element's atoms differ by 0.05 e or more.", "A Bader charge is not an oxidation state: in a salt it's usually smaller, and in an alloy it also counts how the atoms share the space.", "Our own script averages the atoms' charges, and gives any maximum of the density on a bond between two like atoms of a non-metal or metalloid to those atoms.", "The remaining notes are on the crystal's structure and ground state.", "The gap in r²SCAN+rVV10 is typically 20 to 30% too narrow, by our tests."], "values": {"mean_charges_e": {"C": 0.79, "H": 0.4, "O": -1.0, "N": -0.78}, "charges_of_unlike_sites_e": {"C1": 0.57, "C2": 0.02, "C3": 0.32, "C4": 1.13, "C5": 0.0, "C6": 1.73, "C7": 1.78, "H1": 0.66, "H2": 0.22, "H3": 0.15, "H4": 0.56, "H5": 0.16, "H6": 0.51, "H7": 0.53, "O1": -1.25, "O2": -1.26, "O3": -0.48, "O4": -1.27, "O5": -1.25, "O6": -0.52, "N1": -1.35, "N2": -1.33, "N3": 0.34}, "mean_basin_volumes_Å3": {"C": 8.0, "H": 3.2, "O": 16.1, "N": 11.9}}, "structure": {"cell": {"a": 5.544, "b": 8.793, "c": 9.275, "alpha": 87.57, "beta": 100.06, "gamma": 104.93}, "sites": [["C", "2i", 0.0492, 0.326, 0.3071], ["C", "2i", 0.0145, 0.747, 0.9861], ["C", "2i", 0.1195, 0.6181, 0.7936], ["C", "2i", 0.1615, 0.1977, 0.1187], ["C", "2i", 0.1555, 0.6569, 0.9427], ["C", "2i", 0.3553, 0.1151, 0.6584], ["C", "2i", 0.4012, 0.8555, 0.4098], ["H", "2i", 0.0005, 0.1365, 0.6192], ["H", "2i", 0.082, 0.3515, 0.4226], ["H", "2i", 0.0391, 0.7816, 0.0995], ["H", "2i", 0.3155, 0.199, 0.3425], ["H", "2i", 0.2943, 0.6158, 0.0204], ["H", "2i", 0.2941, 0.092, 0.9725], ["H", "2i", 0.4091, 0.0541, 0.1546], ["O", "2i", 0.1694, 0.148, 0.5706], ["O", "2i", 0.2077, 0.8703, 0.3207], ["O", "2i", 0.2339, 0.4957, 0.6124], ["O", "2i", 0.3498, 0.0632, 0.7836], ["O", "2i", 0.4135, 0.8244, 0.5422], ["O", "2i", 0.4115, 0.4723, 0.8371], ["N", "2i", 0.1833, 0.2356, 0.2626], ["N", "2i", 0.3038, 0.1119, 0.0811], ["N", "2i", 0.2632, 0.5222, 0.7436]], "relaxed_in": "r²SCAN+rVV10", "starting_structure": "a measured one from the Crystallography Open Database"}, "ground_state": {"method": "r²SCAN+rVV10", "program": "our DFT code", "energy_above_hull_meV_per_atom": 292, "magnetic_order": "none"}, "notes_on_the_results": {"notes": ["The remaining notes are on the crystal's structure and ground state.", "Its volume ends 6% smaller than in the measured structure from which it began. The calculation leaves out thermal and zero-point expansion."]}, "run_times": {"this_property": ["Our DFT code, r²SCAN+rVV10 single point with Bader charges (46 atoms, 108 k-points): 27 s on 16 vCPUs (AMD EPYC)."]}}